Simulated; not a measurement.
{"formula": "ScRhIrGa", "space_group": "F-43m", "property": "Bader charges", "method": {"name": "r²SCAN, with Bader's analysis of the density", "program": "our DFT code", "known_error": "In our tests on over 100 crystals, our DFT code's and VASP's mean charges of an element differed by 0.01 e in the median, and by about 0.3 e at most, in perchlorates, where our DFT code's match a calculation with all the electrons."}, "notes": ["A Bader charge is not an oxidation state: in a salt it's usually smaller, and in an alloy it also counts how the atoms share the space.", "Our own script averages the atoms' charges, and gives any maximum of the density on a bond between two like atoms of a non-metal or metalloid to those atoms.", "Electrons between the atoms, as in an electride, count as an atom's unless the density has a maximum there.", "The values leave out spin–orbit coupling."], "structure": {"cell": {"a": 6.201}, "sites": [["Sc", "4a", 0, 0, 0], ["Rh", "4c", 0.25, 0.25, 0.25], ["Ir", "4d", 0.75, 0.75, 0.75], ["Ga", "4b", 0.5, 0.5, 0.5]], "relaxed_in": "r²SCAN", "starting_structure": "a calculated one from the Open Quantum Materials Database"}, "values": {"mean_charges_e": {"Sc": 1.59, "Rh": -0.76, "Ir": -1.34, "Ga": 0.51}, "mean_basin_volumes_Å3": {"Sc": 9.0, "Rh": 17.7, "Ir": 21.0, "Ga": 11.9}}, "ground_state": {"method": "r²SCAN", "program": "our DFT code", "energy_above_hull_meV_per_atom": 0, "magnetic_order": "none"}, "run_times": {"this_property": ["Our DFT code, r²SCAN single point with Bader charges (4 atoms, 15×15×15 k-mesh): 15 s on 4 vCPUs (AMD EPYC)."]}}